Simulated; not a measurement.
{"formula": "TmPO4", "space_group": "I4_1/amd", "property": "the elastic constants, and the bulk, shear and Young's moduli, in HSE06", "method": {"name": "small strains in HSE06, starting from the crystal as relaxed in HSE06", "program": "dft", "run_in": "HSE06", "as_run": ["The DFT code strained the relaxed crystal in HSE06. Its stresses are corrected for a coarse k-mesh by runs of r²SCAN."], "by_quantity": ["bulk modulus: HSE06, Hill's mean"], "in_general": "The crystal is relaxed in HSE06, with D3 dispersion if its ground state is in HSE06+D3 or has layers, chains or molecules, and strained slightly along each independent direction, in its magnetic order. Each cell's atoms are relaxed on a coarse k-mesh, and r²SCAN's change of stress on a fine one corrects for that, except in magnetic, correlated or nearly gapless insulators. The moduli are Hill's means at 0 K. The DFT code relaxes the crystal and each strained cell's atoms, and gives the stresses. Our own scripts combine them and fit the constants.", "caveats": ["Our PAW files hold the 4f electrons of Tm in the core, as those of a trivalent ion, so its 4f moments and levels are left out unless a method treats that shell by name."]}, "notes": ["The DFT code strained the relaxed crystal in HSE06. Its stresses are corrected for a coarse k-mesh by runs of r²SCAN."], "caution": "Some of these results are doubtful; see the notes after them.", "structure": {"origin_choice": 2, "cell": {"a": 6.823, "c": 5.939}, "sites": [["Tm", "4a", 0, 0.75, 0.125], ["P", "4b", 0, 0.25, 0.375], ["O", "16h", 0, 0.0744, 0.2128]], "relaxed_in": "HSE06", "starting_structure": "a measured one from the Crystallography Open Database"}, "values": {"bulk_modulus_in_HSE06_in_GPa": 156, "shear_modulus_in_HSE06_in_GPa": 74, "Young's_modulus_in_HSE06_in_GPa": 191}, "notes_on_the_results": {"notes": ["Elastic constants in GPa (atoms relaxed under strains of about 1%, x along a and y in the plane of a and b): C₁₁ = 287, C₁₂ = 31.9, C₁₃ = 104, C₃₃ = 399, C₄₄ = 84.4, C₆₆ = 23.3.", "A polycrystal, by Hill's mean: bulk modulus 156 GPa, shear modulus 73.5 GPa, Young's modulus 191 GPa, Poisson's ratio 0.30. The crystal is so anisotropic that the mean is only a rough guide, since Reuss's and Voigt's bounds put the shear modulus between 59.8 and 87.3 GPa.", "Held at the hybrid's lattice and not its own, and with its atoms relaxed, r²SCAN gives a bulk modulus of 160 GPa and a shear modulus of 75.5 GPa."]}, "run_times": {"this_calculation": ["r²SCAN relaxation in a fixed cell for the elastic constants, 3 runs (12 atoms, 5×5×5 k-mesh): from 8 s (3 steps) to 11 s (4 steps) on 4 vCPUs (AMD EPYC), summing to 29 s.", "r²SCAN relaxation in a fixed cell for the elastic constants, 2 runs (12 atoms, 5×5×5 k-mesh, 5 steps): 15 s each on 16 vCPUs (AMD EPYC).", "HSE06 relaxation in a fixed cell for the elastic constants, 4 runs (12 atoms, 3×3×3 k-mesh): from 46 s (4 steps) to 2.0 min (5 steps) on 16 vCPUs, summing to 4.5 min.", "r²SCAN single point for the elastic constants, 8 runs (12 atoms): from 4 s (3×3×3 k-mesh) to 7 s (5×5×5 k-mesh) on 4 vCPUs (AMD EPYC), summing to 42 s.", "Together these used 85 vCPU-minutes."]}}